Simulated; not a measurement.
{"formula": "Fr2PoBr4Cl2", "space_group": "I4/mmm", "property": "relaxed structure and formation energy", "method": {"name": "r²SCAN+rVV10", "program": "our DFT code", "known_error": "On compounds with a large volume per atom in our tests, it missed measured formation enthalpies by 0.06 eV per atom and volumes by 1.7% on average."}, "notes": ["A learned potential took the relaxation's first steps, and DFT finished it. No distortion of lower symmetry was looked for, except any that an order of spins or orbitals brings, so the crystal may be unstable against one.", "The values with spin–orbit coupling rest on a further run, with no atom moved. All the others leave it out. In our tests on six compounds, our DFT code and VASP differed by 0.01 eV per atom on average in the coupling's effect on the formation energy.", "The hull is built from a list of measured and predicted phases of these elements, in the same method. Most of those were relaxed by a learned potential and then loosely by DFT, which in a few left the potential's cell as it was.", "The density takes Po's mass number as 209.", "Our list of phases has no other structure of this formula, so none was compared.", "Nearly all the compounds of Fr and Po from which the hull is built are copies of like elements' compounds, so a missing competing phase is likelier than usual.", "Polonium and francium have no stable isotopes, so this crystal is radioactive.", "Without spin–orbit coupling, the gap in r²SCAN+rVV10 of a compound of Pb, Bi or Po can be far wider than the real one, as it is in PbTe and Bi₂Te₃.", "With spin–orbit coupling a gap in r²SCAN+rVV10 is usually too narrow, so it needn't be nearer the real one than the gap without."], "values": {"formation_energy_eV_per_atom": -1.427, "energy_above_hull_meV_per_atom": 4, "band_gap_eV": 2.89, "gap_is_direct": false, "least_direct_gap_eV": 3.22, "density_g_per_cm3": 5.36, "volume_Å3_per_atom": 36.01, "magnetic_order": "none", "formation_energy_with_spin_orbit_eV_per_atom": -1.371, "band_gap_with_spin_orbit_eV": 2.06, "least_direct_gap_with_spin_orbit_eV": 2.2, "dimensions_of_bonding": 3, "is_polar": false, "nearest_neighbours_Å": {"Po–Cl": 2.62, "Po–Br": 2.77, "Fr–Cl": 3.85}, "neighbours": {"Fr": "4 Cl at 3.85 Å and 8 Br at 3.86 Å [FrCl₄Br₈ cuboctahedron]", "Po": "2 Cl at 2.62 Å and 4 Br at 2.77 Å [PoCl₂Br₄ octahedron]", "Br": "1 Po at 2.77 Å and 4 Fr at 3.86 Å", "Cl": "1 Po at 2.62 Å and 4 Fr at 3.85 Å"}, "lowest_mixture_of_other_formulas": [{"formula": "Fr2PoBr6", "space_group": "Fm-3m", "share_of_atoms": 0.667, "formation_energy_eV_per_atom": -1.308, "structure_is_by_analogy": true}, {"formula": "Fr2PoCl6", "space_group": "Fm-3m", "share_of_atoms": 0.333, "formation_energy_eV_per_atom": -1.675, "structure_is_by_analogy": true}], "energy_above_that_mixture_meV_per_atom": 4}, "structure": {"cell": {"a": 7.696, "c": 10.942}, "sites": [["Fr", "4d", 0, 0.5, 0.25], ["Po", "2a", 0, 0, 0], ["Br", "8h", 0.2543, 0.2543, 0], ["Cl", "4e", 0, 0, 0.2393]], "relaxed_in": "r²SCAN+rVV10", "before_relaxation": {"source": "a guess, made by putting other elements into another crystal's structure, with its cell estimated from like compounds, by learned potentials and a fit to DFT's volumes", "space_group": "I4/mmm", "cell": {"a": 7.805, "c": 11.16}, "sites": [["Fr", "4d", 0, 0.5, 0.25], ["Po", "2a", 0, 0, 0], ["Br", "8h", 0.2526, 0.2526, 0], ["Cl", "4e", 0, 0, 0.2366]]}}, "notes_on_the_results": {"notes": ["The formation energy is relative to bcc Fr (a calculated form, as the solid has never been made), simple cubic Po, solid Br₂ and Cl₂ molecules.", "The relaxed crystal is itself among the listed phases, one built by analogy with a form of Cs₂TeBr₄Cl₂.", "No moments survive from a start with parallel spins.", "The band gap is indirect, from the zone-boundary point k = (0.5, 0.5, 0.5) to the zone-boundary point k = (0.5, 0, 0.5). The least direct gap lies at the zone-boundary point k = (0.5, 0, 0.5). Here k is in the reciprocal axes of the conventional cell."]}, "run_times": {"relaxation_and_ground_state": ["The learned potential PET-MAD, first guess at the structure, which DFT may not use (9 atoms): 13 s on 4 vCPUs (AMD EPYC).", "Our DFT code, r²SCAN+rVV10 single point, 2 runs (9 atoms, 3×3×3 k-mesh): 15 s and 34 s (spin-polarised) on 4 vCPUs (Intel Xeon).", "Our DFT code, r²SCAN+rVV10 relaxation (9 atoms, 3×3×3 k-mesh, 11 steps): 4.0 min on 4 vCPUs (Intel Xeon).", "Our DFT code, r²SCAN+rVV10 relaxation (9 atoms, 5×5×5 k-mesh, 2 steps): 15 s on 16 vCPUs (Intel Xeon).", "Our DFT code, r²SCAN+rVV10 single point with band energies, 2 runs (9 atoms, 3×3×3 k-mesh): 24 s (bands at 34 k-points) and 30 s (bands at 44 k-points) on 4 vCPUs (Intel Xeon).", "Our DFT code, r²SCAN+rVV10+SOC single point with band energies, 2 runs (9 atoms, 3×3×3 k-mesh): 16 s (bands at 9 k-points) and 2.5 min (with a search for the band edges over many further k-points) on 16 vCPUs.", "Together these used 72 vCPU-minutes."]}}